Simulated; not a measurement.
{"formula": "C14H16CuN8O10", "space_group": "P-1", "property": "relaxed structure and formation energy", "method": {"name": "r²SCAN+rVV10", "program": "dft", "known_error": "On molecular and organic crystals with hydrogen in our tests, none with a Hubbard U, it put 14 formation energies 0.1 eV per atom below their measured enthalpies, and made volumes 5% too small, on average. Its competing phases and elements may have used one too. Put on one zero, their energies agreed within 0.13 meV per atom in nine of ten, but about one magnetic run in fifty ended in another state."}, "notes": ["The hull is built from a list of measured and predicted phases of these elements, in the same method. Most of those were relaxed by a learned potential and then loosely by DFT, which in a few left the potential's cell as it was.", "In our tests the cohesive energies of 22 transition metals missed by 0.4 eV per atom on average, and a compound carries its elements' errors in proportion.", "The formation energy leaves out zero-point energy, which matters with so much hydrogen, and in our tests those of compounds rich in N–H bonds lay 0.06 to 0.19 eV per atom below their measured enthalpies.", "An organic compound can lie far above the hull and still keep, since its bonds change only over high barriers.", "The groups are judged by their atoms' distances, and leave out bonds to metals.", "A label such as C1 counts that element's sites, in the structure's order.", "The formation energy is relative to fcc Cu, graphite, O₂ molecules, N₂ molecules and H₂ molecules.", "Our list of phases has no other structure of this formula, so none was compared.", "r²SCAN binds monovalent Cu in oxides too weakly against divalent Cu and the metal, by about 0.1 eV for each Cu atom in our test against measurement. So it makes Cu₂O unstable against CuO and Cu, though the real one is stable.", "Without a U, the gap in r²SCAN+rVV10 of a compound with moments on an open d shell can be several times too narrow.", "r²SCAN+rVV10 can choose the wrong magnetic order, or give one to a crystal that really has none."], "caution": "Some of these results are doubtful; see the notes after them.", "structure": {"cell": {"a": 6.864, "b": 7.335, "c": 9.742, "alpha": 71.12, "beta": 89.82, "gamma": 76.86}, "sites": [["Cu", "1a", 0, 0, 0], ["C", "2i", 0.2864, 0.669, 0.2136], ["C", "2i", 0.2794, 0.534, 0.7462], ["C", "2i", 0.3035, 0.0895, 0.6403], ["C", "2i", 0.3031, 0.6123, 0.4785], ["C", "2i", 0.3808, 0.9164, 0.8681], ["C", "2i", 0.3966, 0.5239, 0.619], ["C", "2i", 0.4044, 0.588, 0.3594], ["O", "2i", 0.035, 0.2896, 0.047], ["O", "2i", 0.1171, 0.6799, 0.7155], ["O", "2i", 0.2277, 0.8557, 0.1582], ["O", "2i", 0.2467, 0.5453, 0.1613], ["O", "2i", 0.3308, 0.4129, 0.8684], ["N", "2i", 0.1443, 0.1314, 0.7088], ["N", "2i", 0.194, 0.0203, 0.8525], ["N", "2i", 0.354, 0.1157, 0.3018], ["N", "2i", 0.4539, 0.9562, 0.7354], ["H", "2i", 0.0788, 0.639, 0.0299], ["H", "2i", 0.0498, 0.6811, 0.8082], ["H", "2i", 0.1498, 0.3362, 0.0013], ["H", "2i", 0.1483, 0.6963, 0.4612], ["H", "2i", 0.2607, 0.0501, 0.2629], ["H", "2i", 0.3177, 0.1435, 0.5243], ["H", "2i", 0.3146, 0.2663, 0.2503], ["H", "2i", 0.4636, 0.8141, 0.9677]], "relaxed_in": "r²SCAN+rVV10", "before_relaxation": {"source": "a measured one from the Crystallography Open Database", "space_group": "P-1", "cell": {"a": 7.067, "b": 7.563, "c": 9.867, "alpha": 69.27, "beta": 88.87, "gamma": 75.04}, "sites": [["Cu", "1a", 0, 0, 0], ["C", "2i", 0.2831, 0.666, 0.2156], ["C", "2i", 0.2873, 0.5321, 0.7465], ["C", "2i", 0.3016, 0.0954, 0.6403], ["C", "2i", 0.3051, 0.6084, 0.4794], ["C", "2i", 0.3773, 0.9237, 0.8668], ["C", "2i", 0.3996, 0.5224, 0.619], ["C", "2i", 0.4023, 0.5863, 0.3607], ["O", "2i", 0.0284, 0.2874, 0.045], ["O", "2i", 0.1319, 0.6839, 0.7144], ["O", "2i", 0.2213, 0.8505, 0.157], ["O", "2i", 0.2491, 0.5449, 0.1678], ["O", "2i", 0.3329, 0.4095, 0.8677], ["N", "2i", 0.1437, 0.1349, 0.7056], ["N", "2i", 0.1923, 0.0229, 0.8514], ["N", "2i", 0.3575, 0.1053, 0.2997], ["N", "2i", 0.4506, 0.9648, 0.7365], ["H", "2i", 0.063, 0.6281, 0.0166], ["H", "2i", 0.0773, 0.6835, 0.7886], ["H", "2i", 0.1341, 0.2984, 0.0044], ["H", "2i", 0.1746, 0.6819, 0.4658], ["H", "2i", 0.2764, 0.0488, 0.2708], ["H", "2i", 0.3109, 0.1498, 0.5407], ["H", "2i", 0.3173, 0.2372, 0.2625], ["H", "2i", 0.4468, 0.838, 0.9545]]}}, "values": {"formation_energy_eV_per_atom": -0.428, "energy_above_hull_meV_per_atom": 224, "cohesive_energy_eV_per_atom": 4.84, "band_gap_eV": 1.54, "gap_is_direct": false, "least_direct_gap_eV": 1.6, "density_g_per_cm3": 1.92, "volume_Å3_per_atom": 9.2, "magnetic_order": "ferromagnetic", "kind_of_order_is_decided_in_this_method": false, "net_moment_μB_per_formula_unit": 1.0, "covalent_groups_of_non_metals_per_formula_unit": {"C10H4O8": 1, "C2H4N4": 2, "H2O": 2}, "dimensions_of_bonding": 1, "is_polar": false, "nearest_neighbours_Å": {"O–H": 0.98, "N–H": 1.02, "C–H": 1.08, "C–O": 1.23, "C–N": 1.31, "C–C": 1.39, "Cu–N": 1.95}, "neighbours": {"Cu": "2 N at 1.95 Å and 4 O (2 at 2.04 and 2 at 2.38 Å) [CuN₂O₄ octahedron, uneven bonds, angles 85 to 95°]", "C1 and C2": "2 O at 1.23 to 1.31 Å (124 to 126° apart) and 1 C at 1.49 to 1.51 Å", "C3 and C5": "1 H at 1.08 Å and 2 N at 1.31 to 1.36 Å (N–C–N 108 to 110°)", "C4": "1 H at 1.08 Å and 2 C at 1.39 and 1.40 Å (C–C–C 121°)", "C6 and C7": "3 C at 1.39 to 1.51 Å", "O1": "2 H at 0.98 and 1.00 Å (103° apart) and 1 Cu at 2.38 Å", "O2": "1 H at 1.02 Å and 1 C at 1.31 Å", "O3": "1 C at 1.27 Å and 1 Cu at 2.04 Å (C–O–Cu 125°)", "O4 and O5": "1 C at 1.23 to 1.25 Å", "N1": "1 C at 1.31 Å and 1 N at 1.37 Å (C–N–N 106°)", "N2": "1 C at 1.32 Å, 1 N at 1.37 Å (C–N–N 109°) and 1 Cu at 1.95 Å", "N3": "2 H at 1.02 and 1.03 Å (110° apart) and 1 N at 1.40 Å", "N4": "2 C at 1.35 and 1.36 Å and 1 N at 1.40 Å", "H1 and H2": "1 O at 1.00 to 1.02 Å, facing 1 O at 1.58 to 1.59 Å (O–H···O 170 to 173°)", "H3": "1 O at 0.98 Å, facing 1 O at 1.84 Å (O–H···O 163°)", "H4, H6 and H8": "1 C at 1.08 Å", "H5": "1 N at 1.02 Å, facing 1 O at 2.05 Å (N–H···O 148°)", "H7": "1 N at 1.03 Å, facing 1 O at 1.89 Å (N–H···O 178°)"}, "lowest_mixture_of_other_formulas": [{"formula": "NH4HCO3", "space_group": "Pccn", "share_of_atoms": 0.612, "formation_energy_eV_per_atom": -0.965, "structure_is_from": "the Materials Project"}, {"formula": "C", "share_of_atoms": 0.204}, {"formula": "N2", "space_group": "P4_2/mnm", "share_of_atoms": 0.082, "formation_energy_eV_per_atom": -0.047, "structure_is_from": "the Materials Project"}, {"formula": "C3H3O3N3", "space_group": "C2/c", "share_of_atoms": 0.082, "formation_energy_eV_per_atom": -0.711, "structure_is_from": "the Materials Project"}, {"formula": "Cu", "share_of_atoms": 0.02}], "energy_above_that_mixture_meV_per_atom": 224}, "measured": ["Measured at an unlisted temperature: a = 7.067 Å, b = 7.563 Å, c = 9.867 Å, α = 69.27°, β = 88.87° and γ = 75.04° (Yang et al., CrystEngComm, 2011; COD 7206413). The relaxed volume is 5.1% smaller. In the measured cell, the relaxed fractional coordinates put every atom but H within 0.12 Å of its measured place, and every H within 0.33 Å. A measured place of H is often rough, above all where it was found with X-rays, which hardly see H and put it too near the atom that it is bonded to."], "notes_on_the_results": {"notes": ["DFT reaches this structure both by itself and after a learned potential has taken the relaxation's first steps. No distortion of lower symmetry was looked for, except any that an order of spins or orbitals brings, so the crystal may be unstable against one.", "Another state ties with parallel spins, which are shown by convention.", "The lowest orders that were compared lie within 1 meV per magnetic atom of each other, so in this method the crystal would order only below about 10 K, if at all, unless other pairs of spins couple more strongly.", "Its volume ends 5% smaller than in the measured structure from which it began. The calculation leaves out thermal and zero-point expansion.", "The strongest bonds, judged by their lengths, form chains, and the shortest contact between those is O–H at 1.58 Å. Between atoms other than H it is O–O at 2.59 Å.", "The magnetic order is undecided, since the lowest states are too close to rank with confidence.", "The gap depends on the order: in r²SCAN+rVV10 and on the same k-points, another state, with opposed spins and no net moment, has a gap that is 0.15 eV wider.", "The band gap is indirect, from the zone-boundary point k = (0.5, 0.5, 0) to the zone-boundary point k = (0, 0, 0.5). Both edges of the gap belong to the minority spin. The least direct gap within one spin lies at a point near k = (0.29, 0.49, −0.27). Here k is in the reciprocal axes of the conventional cell."]}, "run_times": {"relaxation_and_ground_state": ["The learned potential PET-MAD, first guess at the structure, which DFT may not use (49 atoms): 46 s on 4 vCPUs (AMD EPYC).", "r²SCAN+rVV10 single point, 16 runs: from 9 s (49 atoms, 24 k-points, light settings) to 19 s (98 atoms, 12 k-points, spin-polarised, light settings) on 16 vCPUs (AMD EPYC), summing to 3.9 min.", "r²SCAN+rVV10 relaxation, 5 runs (spin-polarised): from 35 s (49 atoms, 18 k-points, 10 steps) to 89 s (98 atoms, 60 k-points, 2 steps) on 16 vCPUs (AMD EPYC), summing to 4.6 min.", "r²SCAN+rVV10 single point with band energies, 3 runs (49 atoms, 120 k-points, spin-polarised): from 52 s (bands at 15 k-points) to 83 s (bands at 119 k-points) on 16 vCPUs (AMD EPYC), summing to 3.4 min.", "Together these used 3.2 vCPU-hours."]}}